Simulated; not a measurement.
{"formula": "Y2ScAs3", "space_group": "P-3m1", "property": "optical response and colour of a metal", "method": {"name": "r²SCAN", "program": "dft", "known_error": "In our tests on 21 metals, its reflectance near 633 nm missed the measured one by 4 percentage points in the median, but by 19 to 28 in copper, TiN and AuAl₂, and in an earlier test by 38 in VN."}, "notes": ["The spectrum is that of independent particles, without local fields or spin–orbit coupling. The free electrons' damping isn't calculated, but taken as 0.1 eV. The transitions between bands are smeared by 0.1 eV, and their lifetimes, which would smooth peaks and dips, are left out.", "A reflectance is a flat surface's at normal incidence, and the colour is that of its mirror reflection in daylight. They and ε are means over polarisations. The film is free-standing and has that mean ε, and the sunlight is AM1.5G. The sphere is far smaller than the wavelength, and a value for a range is a mean over photon energy.", "The lowest plasmon is taken as the first energy at which ε₁ rises through zero with an ε₂ under 2, or under 5 if that zero is sharp. The strongest peak of energy loss can lie far higher. Over 8 eV ε₁ often grazes zero, so the plasmon can be many eV wide, and another zero could have counted. Its energy hasn't been tested against measurement."], "structure": {"cell": {"a": 4.041, "c": 9.879}, "sites": [["Y", "2d", "1/3", "2/3", 0.3274], ["Sc", "1a", 0, 0, 0], ["As", "1b", 0, 0, 0.5], ["As", "2d", "1/3", "2/3", 0.8461]], "relaxed_in": "r²SCAN", "starting_structure": "a calculated one from the Open Quantum Materials Database"}, "values": {"unscreened_plasma_energy_of_free_electrons_eV": 2.07, "polarisation_of_plasmon_and_onset": "none, as they are those of the mean ε", "lowest_plasmon_eV": 16.47, "interband_onset_eV": null, "reflectance_percent": {"450 nm": 37, "550 nm": 38, "633 nm": 38, "650 nm": 39}, "permittivity_at_633_nm": {"ε1": 8.5, "ε2": 11}, "interband_ε2": {"0.5 eV": 1.7, "0.75 eV": 0.23, "1 eV": 3.6, "1.25 eV": 13, "1.5 eV": 14, "2 eV": 11, "3 eV": 11, "5 eV": 8.6}, "colour_CIELAB": {"L*": 68, "a*": -1, "b*": 1, "C*": 1}, "sunlight_absorbed_by_an_opaque_piece_percent": 61, "daylight_through_a_10_nm_film_percent": 36, "width_of_hyperbolic_range_eV": 0.0, "absorption_of_a_small_sphere_in_water_um2_per_um3": {"400 to 700 nm": 12, "700 to 1350 nm": 3.8}, "mean_interband_ε2_from_800_to_2500_nm": 6.5}, "ground_state": {"method": "r²SCAN", "program": "dft", "energy_above_hull_meV_per_atom": 15, "magnetic_order": "none"}, "notes_on_the_results": {"notes": ["The mean ε₁ first rises through zero at 0.54 eV, but with an ε₂ of 4.0 that is too damped to count as a plasmon. With such a loss a zero counts only if its width is under a fifth of its energy, and this one's width is 0.12 eV, which depends on the assumed damping. The lowest zero that is sharp, or has little loss, is the plasmon at 16.47 eV.", "Up to 8 eV, the mean ε₂ of the transitions between bands has a local peak of 15 at 1.4 eV. It is already over 1 at 0.3 eV, the lowest energy that is looked at, so no onset is given. But it falls under 1 higher up. Counting only energies below 5 eV, it stays there longest from 0.57 eV, and that stretch ends at 0.89 eV. A clear window, in which it stays under 1 just above the plasmon, is looked for only where the plasmon lies under 5 eV.", "Between 0.5 and 5 eV, a small sphere of it in water absorbs with its most prominent peak at 0.50 eV, where its cross-section for each volume is 10 μm² per μm³ and ε is −2.2 + 4.6i for the polarisation that absorbs most. By 5 eV that cross-section has risen further, to 46. The sphere's plasmon needs ε₁ near −3.5 and a small ε₂.", "From 5.31 eV to 5.43 eV, ε₁ is negative for one polarisation and positive for another. But to count as hyperbolic it has to be larger in size than ε₂ in both, and no such range is 0.05 eV wide. Within that stretch it comes nearest at 5.36 eV, where ε is −0.14 + 8.4i across c and 1.9 + 8.4i along c."]}, "run_times": {"this_property": ["r²SCAN single point with independent-particle optics (6 atoms, 605 k-points, 95 bands, k·p interpolation between the k-points): 45 s on 4 vCPUs (AMD EPYC)."]}}